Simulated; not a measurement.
{"formula": "MgNH", "space_group": "P6/m", "property": "point defect", "of": {"defect": "C on N's site", "site_is_one_of": [["N", "6j", 0.1376, 0.632, 0], ["N", "6k", 0.0756, 0.3459, 0.5]]}, "method": {"name": "HSE06 supercell at one k-point, with the atoms held where r²SCAN left them after a search in PBEsol, and corrected for its size", "program": "VASP 6.6.1, with our DFT code for the band gap and the permittivities, and pydefect 0.10.1 for the correction"}, "notes": ["Charges from +3 to −1 were calculated, in a supercell of 108 atoms whose images lie 11.0 Å apart. There, at one mean-value k-point, away from Γ, VASP relaxed 19 defect structures with PBEsol, and then, with r²SCAN, the best at each charge that the defect held. A relaxation stops, often at its first step in the second functional, once it is predicted to gain under 4 meV more in the first or 8 meV in the second, and that gain is counted. One that runs out of steps may have up to 50 meV left. The size correction (after Kumagai and Oba) uses a static permittivity of 5.3 to 7.4 by axis.", "Only the nearest neighbours are listed, so longer bonds may be left out.", "The remaining notes are on the crystal's structure and ground state.", "A real form can lie above another if it is made at high pressure or temperature. DFT can also misrank two forms, as r²SCAN puts rutile above anatase, and hcp Co above bcc.", "The gap in r²SCAN is typically 20 to 30% too narrow, by our tests."], "caution": "Some of these results are doubtful; see the notes after them.", "values": {"host_band_gap_eV": 3.51, "stable_charges": [3, 2, 0, -1], "transition_levels": [{"charges": "+3/+2", "above_valence_band_eV": 0.42, "below_conduction_band_eV": 3.09}, {"charges": "+2/0", "above_valence_band_eV": 1.57, "below_conduction_band_eV": 1.94}, {"charges": "0/-1", "above_valence_band_eV": 2.56, "below_conduction_band_eV": 0.95}]}, "structure": {"cell": {"a": 11.551, "c": 3.683}, "sites": [["Mg", "6j", 0.0709, 0.4269, 0], ["Mg", "6k", 0.1342, 0.7181, 0.5], ["N", "6j", 0.1376, 0.632, 0], ["N", "6k", 0.0756, 0.3459, 0.5], ["H", "6j", 0.2377, 0.6649, 0], ["H", "6k", 0.0571, 0.2493, 0.5]], "relaxed_in": "r²SCAN", "starting_structure": "a measured one from the Crystallography Open Database"}, "ground_state": {"method": "r²SCAN", "program": "our DFT code", "energy_above_hull_meV_per_atom": 6, "magnetic_order": "none"}, "notes_on_the_results": {"notes": ["VASP then ran HSE06 on five of the defect's structures and on the perfect cell, with the atoms held. Those are the states that were stable in r²SCAN or might become so, and the hybrid hasn't tested any other charge. The valence-band top is the perfect cell's highest level, moved by r²SCAN's step from its k-point to the true top, and the gap of 3.5 eV is HSE06's by our DFT code.", "As the Fermi level rises through the gap, the defect's charge goes from +3 to +2, then 0, then −1. (+3/+2) lies 0.42 eV above the valence-band top and 3.09 eV below the conduction-band bottom. (+2/0) lies 1.57 eV above the valence-band top and 1.94 eV below the conduction-band bottom. It takes more than one electron at once (negative U), and there the charge +1 lies 0.51 eV higher. (0/−1) lies 2.56 eV above the valence-band top and 0.95 eV below the conduction-band bottom.", "Counting from the valence-band top, the study from r²SCAN's energies, in the same gap, has (+3/+2) at 0.20 eV; (+2/0) at 1.51 eV; (0/−1) at 2.60 eV.", "At a charge of −1, it has 1 H at 1.12 Å, where N had 1 H at 1.03 Å. At a charge of 0, with one unpaired electron and 72% of the atoms' spin on one C, it has 1 H at 1.11 Å, where N had 1 H at 1.03 Å. At a charge of +2, with one unpaired electron and 76% of the atoms' spin on one N and one C, it has 1 H at 1.11 Å and 1 N at 1.24 Å, where N had 1 H at 1.03 Å, and lies 1.1 Å off the site, and one N atom has moved 3.4 Å towards the defect's site. At a charge of +3, it has 1 H at 1.11 Å and 1 N at 1.32 Å, where N had 1 H at 1.03 Å, and lies 1.8 Å off the site, and one H atom has moved 1.9 Å off its site.", "It didn't settle on every site, so a lower one may have been missed.", "In the study in r²SCAN, the last hole at a charge of +3 is bound hardly more deeply, if at all, than one that traps itself in the perfect crystal, which gains 0.41 eV with its self-interaction avoided. So it may belong or pass to the host, and that charge may not be stable. HSE06 often makes so wide a gap too narrow, by a few tenths of an eV or, in the widest, by over 2 eV, so levels may lie further from one edge or both than is given, and one just inside the true gap may be missed.", "The remaining notes are on the crystal's structure and ground state.", "The crystal lies 6 meV per atom above another structure of this formula, one from our own calculations in space group Pnma."], "on_the_method": {"known_error": "Only two deep acceptors' levels were checked, which were 0.06 and 0.13 eV deeper than measured."}}, "run_times": {"this_property": ["Our DFT code, r²SCAN single point (36 atoms, 24 k-points): 11 s on 4 vCPUs (Intel Xeon).", "Our DFT code, HSE06 single point with band energies (36 atoms, 24 k-points, bands at 4 k-points): 2.4 min on 16 vCPUs (Intel Xeon).", "Our DFT code, r²SCAN single point with band energies (36 atoms, 72 k-points, bands at 4 k-points): 7 s on 16 vCPUs (AMD EPYC).", "Our DFT code, r²SCAN DFPT Γ-point phonons, permittivity and Born charges with their ground state (36 atoms, 72 k-points, further k-points of its own for the field's response): 1.7 min on 16 vCPUs (AMD EPYC).", "pydefect, finite-size charge corrections, 29 runs: 2 to 3 s each on 4 vCPUs (AMD EPYC), summing to 71 s.", "Its runs, timed or not, include those on the perfect crystal, and the semilocal search for the defect's structures."]}}